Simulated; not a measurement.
{"formula": "C2H5AgN2O5", "space_group": "P2_1/c", "property": "electric field gradients and quadrupole couplings", "method": {"name": "r²SCAN+rVV10", "program": "dft", "known_error": "In our tests on 74 crystals, 83 quadrupole couplings of various elements lay typically 10% from the measured ones, and within 25% four times in five, though small ones can be far off."}, "notes": ["The gradients are for atoms at rest. Vzz is the tensor's principal value of largest size. A coupling is the size of eQVzz/h, for the isotope's tabulated quadrupole moment Q (Stone, IAEA, INDC(NDS)-0833, 2021). A site's number counts its element's sites in the structure's order.", "Our tests had no ²H, and no ¹⁴N in a molecule. Where water or a CH₃, NH₃ or NH₄ group turns, a measured coupling is an average, and can be far smaller.", "The remaining notes are on the crystal's structure and ground state.", "r²SCAN+rVV10 puts Cu's and Ag's filled d levels too high, so such a compound's gap is typically 0.8 to 1.5 eV too narrow, and can close."], "caution": "Some of these results are doubtful; see the notes after them.", "values": {"sites": {"Ag": {"Vzz_1e21_V_per_m2": -10.7, "asymmetry": 0.51}, "C1": {"Vzz_1e21_V_per_m2": 3.89, "asymmetry": 0.38}, "C2": {"Vzz_1e21_V_per_m2": 3.61, "asymmetry": 0.34}, "O1": {"Vzz_1e21_V_per_m2": 21.4, "asymmetry": 0.84, "isotope": "17O", "quadrupole_coupling_size_MHz": 13.2, "highest_NQR_line_MHz": 3.6}, "O2": {"Vzz_1e21_V_per_m2": -11.3, "asymmetry": 0.66, "isotope": "17O", "quadrupole_coupling_size_MHz": 7.0, "highest_NQR_line_MHz": 1.96}, "O3": {"Vzz_1e21_V_per_m2": 21.7, "asymmetry": 0.88, "isotope": "17O", "quadrupole_coupling_size_MHz": 13.4, "highest_NQR_line_MHz": 3.62}, "O4": {"Vzz_1e21_V_per_m2": 21.2, "asymmetry": 0.83, "isotope": "17O", "quadrupole_coupling_size_MHz": 13.1, "highest_NQR_line_MHz": 3.56}, "O5": {"Vzz_1e21_V_per_m2": 10.1, "asymmetry": 0.98, "isotope": "17O", "quadrupole_coupling_size_MHz": 6.26, "highest_NQR_line_MHz": 1.66}, "N1": {"Vzz_1e21_V_per_m2": -0.45, "asymmetry": 0.25, "Vzz_axis": "at 89° to its shortest bond (to O)", "isotope": "14N", "quadrupole_coupling_size_MHz": 0.223, "highest_NQR_line_MHz": 0.181}, "N2": {"Vzz_1e21_V_per_m2": 2.56, "asymmetry": 0.14, "Vzz_axis": "towards a neighbouring C", "isotope": "14N", "quadrupole_coupling_size_MHz": 1.27, "highest_NQR_line_MHz": 0.995}, "H1": {"Vzz_1e21_V_per_m2": 2.93, "asymmetry": 0.02, "isotope": "2H", "quadrupole_coupling_size_MHz": 0.203, "highest_NQR_line_MHz": 0.153}, "H2": {"Vzz_1e21_V_per_m2": 2.75, "asymmetry": 0.04, "isotope": "2H", "quadrupole_coupling_size_MHz": 0.19, "highest_NQR_line_MHz": 0.145}, "H3": {"Vzz_1e21_V_per_m2": 2.68, "asymmetry": 0.09, "isotope": "2H", "quadrupole_coupling_size_MHz": 0.185, "highest_NQR_line_MHz": 0.143}, "H4": {"Vzz_1e21_V_per_m2": 2.61, "asymmetry": 0.09, "isotope": "2H", "quadrupole_coupling_size_MHz": 0.18, "highest_NQR_line_MHz": 0.139}, "H5": {"Vzz_1e21_V_per_m2": 2.52, "asymmetry": 0.04, "isotope": "2H", "quadrupole_coupling_size_MHz": 0.174, "highest_NQR_line_MHz": 0.132}}}, "structure": {"cell": {"a": 5.503, "b": 19.049, "c": 5.261, "beta": 100.06}, "sites": [["Ag", "4e", 0.1722, 0.0168, 0.3527], ["C", "4e", 0.3403, 0.5729, 0.3658], ["C", "4e", 0.4668, 0.1142, 0.9558], ["O", "4e", 0.0244, 0.1389, 0.581], ["O", "4e", 0.1331, 0.5642, 0.4298], ["O", "4e", 0.1932, 0.7083, 0.1964], ["O", "4e", 0.208, 0.211, 0.358], ["O", "4e", 0.4093, 0.547, 0.1686], ["N", "4e", 0.0131, 0.1867, 0.4139], ["N", "4e", 0.4249, 0.6594, 0.7233], ["H", "4e", 0.339, 0.7025, 0.6302], ["H", "4e", 0.2888, 0.6347, 0.8031], ["H", "4e", 0.3406, 0.0772, 0.8421], ["H", "4e", 0.3593, 0.1467, 0.0657], ["H", "4e", 0.4401, 0.1771, 0.6273]], "relaxed_in": "r²SCAN+rVV10", "starting_structure": "a measured one from the Crystallography Open Database"}, "ground_state": {"method": "r²SCAN+rVV10", "program": "dft", "energy_above_hull_meV_per_atom": 376, "magnetic_order": "none"}, "notes_on_the_results": {"notes": ["By Löwdin's projections, N1's p orbital along the axis of Vzz holds 1.15 electrons, and the two across it 0.98 each on average; N2's p orbital along the axis of Vzz holds 1.26 electrons, and the two across it 1.41 each on average. These counts move charge from anions to cations, so they compare only between sites with like neighbours, and to about 0.03 electron. In our tests an imbalance of under 0.2 electron followed the gradient poorly.", "Where the asymmetry is near 1, Vzz's sign and axis say little.", "The remaining notes are on the crystal's structure and ground state.", "Its volume ends 6% smaller than in the measured structure from which it began. The calculation leaves out thermal and zero-point expansion."]}, "run_times": {"this_property": ["r²SCAN+rVV10 single point with electric field gradients (60 atoms, 70 k-points): 28 s on 16 vCPUs (AMD EPYC).", "r²SCAN+rVV10 single point (60 atoms, 70 k-points): 47 s on 16 vCPUs (AMD EPYC).", "Together these used 20 vCPU-minutes."]}}